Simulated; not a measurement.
{"formula": "BaCaAsF", "space_group": "P4/nmm", "property": "electric field gradients and quadrupole couplings", "method": {"name": "r²SCAN+rVV10", "program": "dft", "known_error": "In our tests on 74 crystals, 83 quadrupole couplings of various elements lay typically 10% from the measured ones, and within 25% four times in five, though small ones can be far off."}, "notes": ["The gradients are for atoms at rest. Vzz is the tensor's principal value of largest size. A coupling is the size of eQVzz/h, for the isotope's tabulated quadrupole moment Q (Stone, IAEA, INDC(NDS)-0833, 2021).", "The remaining notes are on the crystal's structure and ground state.", "The gap in r²SCAN+rVV10 is typically 20 to 30% too narrow, by our tests."], "values": {"sites": {"Ba": {"Vzz_1e21_V_per_m2": 10.4, "asymmetry": 0.0, "isotope": "137Ba", "quadrupole_coupling_size_MHz": 59.6, "highest_NQR_line_MHz": 29.8}, "Ca": {"Vzz_1e21_V_per_m2": -0.014, "asymmetry": 0.0, "isotope": "43Ca", "quadrupole_coupling_size_MHz": 0.014, "highest_NQR_line_MHz": 0.003}, "As": {"Vzz_1e21_V_per_m2": 3.26, "asymmetry": 0.0, "Vzz_axis": "along c", "isotope": "75As", "quadrupole_coupling_size_MHz": 24.5, "highest_NQR_line_MHz": 12.3}, "F": {"Vzz_1e21_V_per_m2": -1.35, "asymmetry": 0.0}}}, "structure": {"origin_choice": 2, "cell": {"a": 4.746, "c": 9.325}, "sites": [["Ba", "2c", 0.25, 0.25, 0.3706], ["Ca", "2a", 0.75, 0.25, 0], ["As", "2c", 0.25, 0.25, 0.8191], ["F", "2b", 0.75, 0.25, 0.5]], "relaxed_in": "r²SCAN+rVV10", "starting_structure": "a calculated one from the Alexandria database"}, "ground_state": {"method": "r²SCAN+rVV10", "program": "dft", "energy_above_hull_meV_per_atom": 70, "magnetic_order": "none"}, "notes_on_the_results": {"notes": ["By Löwdin's projections, As's p orbital along the axis of Vzz holds 1.37 electrons, and the two across it 1.42 each on average. These counts move charge from anions to cations, so they compare only between sites with like neighbours, and to about 0.03 electron. In our tests an imbalance of under 0.2 electron followed the gradient poorly."]}, "run_times": {"this_property": ["r²SCAN+rVV10 single point with electric field gradients (8 atoms, 192 k-points): 10 s on 4 vCPUs (AMD EPYC).", "r²SCAN+rVV10 single point (8 atoms, 192 k-points): 13 s on 4 vCPUs (AMD EPYC).", "Together these used 92 vCPU-seconds."]}}